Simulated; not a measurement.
{"formula": "Sr2Ga3Si", "space_group": "Fmmm", "property": "optical response and colour of a metal", "method": {"name": "r²SCAN", "program": "dft", "known_error": "In our tests on 21 metals, its reflectance near 633 nm missed the measured one by 4 percentage points in the median, but by 19 to 28 in copper, TiN and AuAl₂, and in an earlier test by 38 in VN."}, "notes": ["The spectrum is that of independent particles, without local fields or spin–orbit coupling. The free electrons' damping isn't calculated, but taken as 0.1 eV. The transitions between bands are smeared by 0.1 eV, and their lifetimes, which would smooth peaks and dips, are left out.", "A reflectance is a flat surface's at normal incidence, and the colour is that of its mirror reflection in daylight. They and ε are means over polarisations. The film is free-standing and has that mean ε, and the sunlight is AM1.5G. The sphere is far smaller than the wavelength, and a value for a range is a mean over photon energy. The dip is the lowest clear local minimum from 390 to 750 nm, and its place is only rough.", "The lowest plasmon is taken as the first energy at which ε₁ rises through zero with an ε₂ under 2, or under 5 if that zero is sharp. The strongest peak of energy loss can lie far higher. Over 8 eV ε₁ often grazes zero, so the plasmon can be many eV wide, and another zero could have counted. Its energy hasn't been tested against measurement."], "values": {"unscreened_plasma_energy_of_free_electrons_eV": 2.5, "least_unscreened_plasma_energy_over_polarisations_eV": 2.18, "polarisation_of_plasmon_and_onset": "along a", "lowest_plasmon_eV": 12.33, "interband_onset_eV": null, "reflectance_percent": {"450 nm": 41, "550 nm": 49, "633 nm": 44, "650 nm": 44}, "permittivity_at_633_nm": {"ε1": 13, "ε2": 18}, "dip_in_reflectance": {"wavelength_nm": 430, "reflectance_percent": 40}, "interband_ε2": {"0.5 eV": 21, "0.75 eV": 6.5, "1 eV": 4.9, "1.25 eV": 5.4, "1.5 eV": 11, "2 eV": 19, "3 eV": 12, "5 eV": 6.9}, "colour_CIELAB": {"L*": 74, "a*": -6, "b*": 6, "C*": 8}, "sunlight_absorbed_by_an_opaque_piece_percent": 57, "daylight_through_a_10_nm_film_percent": 22, "width_of_hyperbolic_range_eV": 0.0, "absorption_of_a_small_sphere_in_water_um2_per_um3": {"400 to 700 nm": 12, "700 to 1350 nm": 4.8}, "mean_interband_ε2_from_800_to_2500_nm": 7.7}, "structure": {"cell": {"a": 8.498, "b": 9.508, "c": 14.72}, "sites": [["Sr", "8f", 0.25, 0.25, 0.25], ["Sr", "8h", 0, 0.2465, 0], ["Ga", "8i", 0, 0, 0.3326], ["Ga", "16n", 0.249, 0, 0.0839], ["Si", "8i", 0, 0, 0.1671]], "relaxed_in": "r²SCAN", "starting_structure": "a calculated one from the Open Quantum Materials Database"}, "ground_state": {"method": "r²SCAN", "program": "dft", "energy_above_hull_meV_per_atom": 0, "magnetic_order": "none"}, "notes_on_the_results": {"notes": ["The free electrons' plasma energy is 2.50 eV (2.7 along a, 2.2 along b and 2.6 along c). The plasmon is given for light polarised along a, where the crystal conducts best. That polarisation's ε₁ first rises through zero at 0.75 eV, but with an ε₂ of 9.2 that is too damped to count as a plasmon. The lowest zero that is sharp, or has little loss, is the plasmon at 12.33 eV.", "Up to 8 eV, the mean ε₂ of the transitions between bands has local peaks of 22 at 2.2 eV and 15 at 3.3 eV. For light polarised along a, the ε₂ of the transitions between bands is already over 1 at 0.3 eV, the lowest energy that is looked at, so no onset is given. A clear window, in which it stays under 1 just above the plasmon, is looked for only where the plasmon lies under 5 eV.", "At 633 nm, by axis, ε is 15 + 25i along a, 7.6 + 5.3i along b and 15 + 25i along c. Depending on the polarisation, it reflects 52% along a, 28% along b and 52% along c, a contrast of 25 points by the unrounded values.", "Between 0.5 and 5 eV, a small sphere of it in water absorbs with its most prominent peak at 0.87 eV, where its cross-section for each volume is 11 μm² per μm³ and ε is −3.7 + 4.3i for the polarisation that absorbs most. By 5 eV that cross-section has risen further, to 75. The sphere's plasmon needs ε₁ near −3.5 and a small ε₂.", "From 3.25 eV to 5.44 eV, ε₁ is negative for one polarisation and positive for another, and that is the widest of several such stretches. But to count as hyperbolic it has to be larger in size than ε₂ in both, and no such range is 0.05 eV wide. Within that stretch it comes nearest at 4.04 eV, where ε is −5.3 + 10i along a, 5.5 + 9.0i along b and −5.1 + 10i along c."]}, "run_times": {"this_property": ["r²SCAN single point with independent-particle optics (12 atoms, 200 k-points, 100-point k-mesh for the optics, 167 bands, k·p interpolation between the k-points): 1.9 min on 4 vCPUs (AMD EPYC)."]}}